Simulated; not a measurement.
{"formula": "SnS", "space_group": "P3m1", "property": "orbital make-up of the electronic states", "method": {"name": "r²SCAN+rVV10, with Löwdin's projections of the states", "program": "our DFT code", "known_error": "In our tests on 61 crystals, our DFT code and VASP agreed within 0.05 eV on a centre and 1 point on a share nine times in ten, but another choice of orbitals often changes a share by 10 to 60% of itself, and typically moves a centre by 0.1 eV, or by 0.3 for an early metal's d and 0.7 for a metal's p."}, "notes": ["Our DFT code projects the states on free atoms' orbitals, made orthogonal by Löwdin's method, and our own script averages over energy, so counts and shares are approximate.", "A shell's centre is the mean energy of the middle 80% of its filled states, over all its element's atoms, and its marks are the means around their 10% and 90% points. Its count includes its share of the bonds, so a formally empty shell has one too.", "Energies are from the valence-band top, and states are counted down to −17 eV. A shell may have gaps between its marks, so its centre is a mean and needn't be a level. Weight in a distant band can pull a mark far out, and the centre too.", "The shares of the highest filled and the lowest empty state are means over any states that are degenerate with them. Those within 0.3 eV can differ, since a flatter band nearby can outweigh that state.", "The rest of the states lies in shells that aren't named, such as most elements' outer s, or in no orbital, as between the atoms.", "These states are calculated without spin–orbit coupling, which would split Sn 5p."], "caution": "The crystal's structure or ground state is in some doubt; see the notes after the results.", "values": {"filled_shells": {"Sn 5s": {"electrons_per_atom": 1.8, "centre_eV": -6.08, "lower_mark_eV": -10.1, "upper_mark_eV": -1.4}, "Sn 5p": {"electrons_per_atom": 1.8, "centre_eV": null, "lower_mark_eV": null, "upper_mark_eV": -1.5}, "S 3p": {"electrons_per_atom": 4.5, "centre_eV": -3.6, "lower_mark_eV": -6.9, "upper_mark_eV": -1.5}}, "shares_within_0.3_eV_of_the_valence_band_top_percent": {"S 3p": 63, "Sn 5s": 26, "Sn 5p": 8, "the rest": 3}, "shares_within_0.3_eV_of_the_conduction_band_bottom_percent": {"Sn 5p": 64, "S 3p": 29, "the rest": 7}, "shares_of_the_highest_filled_state_percent": {"S 3p": 66, "Sn 5s": 30, "Sn 5p": 2, "the rest": 3}, "shares_of_the_lowest_empty_state_percent": {"Sn 5p": 65, "S 3p": 28, "the rest": 6}}, "structure": {"cell": {"a": 3.754, "c": 4.534}, "sites": [["Sn", "1a", 0, 0, 0], ["S", "1b", "1/3", "2/3", 0.3229]], "relaxed_in": "r²SCAN+rVV10", "starting_structure": "a calculated one from the Alexandria database"}, "ground_state": {"method": "r²SCAN+rVV10", "program": "our DFT code", "energy_above_hull_meV_per_atom": 112, "magnetic_order": "none"}, "notes_on_the_results": {"notes": ["Part of Sn 5p lies far down, among the s bands, which pull its lower mark down to −13.0 eV, and can pull its centre too, which comes out at −4.44 eV, so neither is given as a value.", "The remaining notes are on the crystal's structure and ground state.", "The crystal lies 112 meV per atom above another structure of this formula, a measured one (COD 8104281) in space group Pnma.", "In r²SCAN+rVV10, a gap as narrow as this crystal's is often half the real one, or less."]}, "run_times": {"this_property": ["Our DFT code, r²SCAN+rVV10 single point with density of states (2 atoms, 567 k-points, 3,468-point k-mesh for the density of states): 17 s on 4 vCPUs (Intel Xeon)."]}}